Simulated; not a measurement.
{"formula": "Ba2GeAs2", "space_group": "P2_1/c", "property": "point defect", "of": {"defect": "Se on As's site", "site": ["As", "4e", 0.2363, 0.6003, 0.6637]}, "method": {"name": "HSE06 supercell at one k-point, with the atoms held where r²SCAN+rVV10 left them after a search in PBEsol, and corrected for its size", "program": "VASP 6.6.1, with our DFT code for the band gap and the permittivities, and pydefect 0.10.1 for the correction"}, "notes": ["Charges from +3 to −1 were calculated, in a supercell of 60 atoms whose images lie 9.7 Å apart. There, at one mean-value k-point, away from Γ, VASP relaxed 16 defect structures with PBEsol, and then, with r²SCAN+rVV10, the best at each charge that the defect held. A relaxation stops, often at its first step in the second functional, once it is predicted to gain under 4 meV more in the first or 8 meV in the second, and that gain is counted. One that runs out of steps may have up to 50 meV left. The size correction (after Kumagai and Oba) uses a static permittivity of 14.9 to 18.9 by axis. Of two sites it is on the one that is lowest at a charge of +1, by 0.01 eV in PBEsol. Its other charges were started only there, and on another site its levels may differ.", "Only the nearest neighbours are listed, so longer bonds may be left out."], "caution": "Some of these results are doubtful; see the notes after them.", "values": {"host_band_gap_eV": 0.91, "stable_charges": null, "transition_levels": [{"charges": "+1/-1", "above_valence_band_eV": null, "below_conduction_band_eV": null}]}, "structure": {"cell": {"a": 8.743, "b": 9.69, "c": 7.662, "beta": 106.04}, "sites": [["Ba", "4e", 0.0034, 0.1418, 0.2577], ["Ba", "4e", 0.4824, 0.6625, 0.1022], ["Ge", "4e", 0.3604, 0.0318, 0.9756], ["As", "4e", 0.2363, 0.6003, 0.6637], ["As", "4e", 0.2436, 0.099, 0.6671]], "relaxed_in": "r²SCAN+rVV10", "starting_structure": "a calculated one from the Materials Project"}, "ground_state": {"method": "r²SCAN+rVV10", "program": "our DFT code", "energy_above_hull_meV_per_atom": 0, "magnetic_order": "none"}, "notes_on_the_results": {"notes": ["VASP then ran HSE06 on two of the defect's structures and on the perfect cell, with the atoms held. Those are the states that were stable in r²SCAN or might become so, and the hybrid hasn't tested any other charge. The valence-band top is the perfect cell's highest level, moved by r²SCAN's step from its k-point to the true top, and the gap of 0.9 eV is HSE06's by our DFT code.", "As the Fermi level rises through the gap, the defect's charge seems to go from +1 to −1. (+1/−1) isn't settled: at a charge of 0, the search for a trapped electron found only one that has at most a quarter of its orbital on any one atom, and whose depth this method can't give. Whatever that state's energy, the charges +1 and −1 cross 0.73 eV above the valence-band top and 0.18 eV below the conduction-band bottom, so the donor level is at least that deep. The charge of −1 may not be stable at all, since the state at a charge of 0 may lie lower.", "Counting from the valence-band top, the study from r²SCAN+rVV10's energies, in the same gap, has (+1/−1) unsettled at 0.66 eV.", "At a charge of +1, it has 1 Ge at 2.49 Å, where As had 1 Ge at 2.40 Å. At a charge of −1, it has 6 Ba at 3.12 to 3.75 Å and 1 Ge at 3.17 Å, where As had 1 Ge at 2.40 Å and 4 Ba at 3.27 to 3.65 Å, and lies 0.6 Å off the site.", "The remaining notes are on the crystal's structure and ground state.", "At its size, the gap in r²SCAN+rVV10 is typically 20 to 40% too narrow, by our tests, and can be under half the real one."], "on_the_method": {"known_error": "Twenty donors' levels were 0.13 eV from measured ones on average, but the eight deeper than 0.1 eV were 0.3 off and the worst 1.2."}}, "run_times": {"this_property": ["Our DFT code, r²SCAN single point (20 atoms, 16 k-points): 16 s on 4 vCPUs (AMD EPYC).", "Our DFT code, r²SCAN single point (20 atoms, 72 k-points): 14 s on 16 vCPUs (AMD EPYC).", "Our DFT code, r²SCAN single point with band energies, 3 runs (20 atoms, 40 k-points): from 13 s (bands at 29 k-points) to 34 s (bands at 99 k-points) on 16 vCPUs (AMD EPYC), summing to 62 s.", "Our DFT code, HSE06 single point with band energies (20 atoms, 24 k-points, bands at 3 k-points): 4.5 min on 32 vCPUs (AMD EPYC).", "Our DFT code, r²SCAN single point with band energies (20 atoms, 36 k-points, bands at 4 k-points): 10 s on 16 vCPUs (Intel Xeon).", "Our DFT code, r²SCAN DFPT Γ-point phonons, permittivity and Born charges with their ground state (20 atoms, 40 k-points, further k-points of its own for the field's response): 3.9 min on 16 vCPUs (AMD EPYC).", "pydefect, finite-size charge corrections, 35 runs: 2 to 4 s each on 4 vCPUs, summing to 95 s.", "Its runs, timed or not, include those on the perfect crystal, and the semilocal search for the defect's structures."]}}